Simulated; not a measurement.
{"formula": "Ca2PtO4", "space_group": "Cmmm", "property": "refractive index and optical absorption", "method": {"name": "r²SCAN by independent particles, moved to HSE06's gap, without excitons, local fields, phonons or spin–orbit coupling", "program": "dft", "known_error": "In our tests on 54 crystals with direct gaps over 1.2 eV, it missed the refractive index measured below the gap by 3% on average, while Abbe numbers were about a quarter too high, and absorption near the edge was often only half the measured."}, "notes": ["If p, d or f levels of Pt form a band edge, spin–orbit coupling mixes them, which can brighten a weak or forbidden transition, though not one that parity forbids, and can shrink the spread between polarisations.", "If this gap lies between the filled and the empty d levels of Pt, excitations within that shell can absorb light far below it.", "The onsets share the error of HSE06's gap. We have no test on such crystals, and in our tests on nine compounds of Pd, Pt or Ir without moments, none an oxide, fluoride or chloride, HSE06 missed the measured gap by 0.3 eV on average, either way.", "Coordinates of k are in the reciprocal axes of the conventional cell.", "The remaining notes are on the crystal's structure and ground state.", "In our tests on compounds of Rh, Ir, Pd, Pt or Au with oxygen or a halogen, the gap in r²SCAN was typically 30 to 50% narrower than HSE06's, which may itself be too wide."], "caution": "Some of these results are doubtful; see the notes after them.", "values": {"refractive_index_at_long_wavelengths": 2.02, "electronic_permittivity": 4.08, "refractive_index_at_589_nm": 2.08, "refractive_index_at_589_nm_by_polarisation": {"along a": 1.95, "along b": 2.05, "along c": 2.22}, "birefringence_at_long_wavelengths": 0.235, "birefringence_at_589_nm": 0.268, "abbe_number": 24, "onset_of_direct_absorption_at_1_per_μm_eV": 4.1, "onset_above_band_gap_eV": 1.0, "onset_of_direct_absorption_at_10_per_μm_eV": 5.15, "direct_absorption_at_589_nm_per_μm": 0, "efficiency_of_an_ideal_solar_cell_0.5_μm_thick_by_direct_absorption_percent": 0.6}, "structure": {"cell": {"a": 6.782, "b": 9.212, "c": 3.229}, "sites": [["Ca", "4e", 0.25, 0.25, 0], ["Pt", "2c", 0.5, 0, 0.5], ["O", "4g", 0.3115, 0, 0], ["O", "4j", 0, 0.2759, 0.5]], "relaxed_in": "r²SCAN", "starting_structure": "a calculated one, made by putting other elements into a structure from the Materials Project or the Crystallography Open Database and relaxing it with the learned potential PET-OMat"}, "ground_state": {"method": "r²SCAN", "program": "dft", "energy_above_hull_meV_per_atom": 6, "magnetic_order": "none"}, "notes_on_the_results": {"notes": ["Every transition is moved up by 1.44 eV, which makes the least direct gap 3.43 eV, as in HSE06. The band gap in HSE06 is 3.10 eV, and without phonons nothing is absorbed between the two.", "The transition across r²SCAN's least direct gap, at a point near k = (0.28, 0, 0.4), is weak: its Kane energy 2|p|²/m is 0.01 eV, as a mean over polarisations (0.00 along a, 0.04 along b and 0.00 along c). No transition at that point up to 3.0 eV higher has a mean Kane energy of 1 eV.", "Direct absorption that is under 1 per μm, but can still matter in a thick piece, begins at the least direct gap of 3.43 eV.", "Some polarisation reaches 1 per μm at 3.44 eV, but from 3.65 to 4.09 eV none does, and only at 4.26 eV do they all. By axis, it is first reached at 4.09 eV along a, 3.44 eV along b and 4.26 eV along c. In between, the strongest absorption falls back to 0.41 per μm, at 4.04 eV.", "Up to 10 eV, the mean ε₂, smoothed by 0.1 eV, has peaks of 5.4 at 5.5 eV, 5.8 at 6.1 eV, 7.9 at 7.2 eV and 3.7 at 8.1 eV.", "Sunlight (AM1.5G) offers 1.3 mA/cm² above the band gap of 3.10 eV, of which a film 500 nm thick on a mirror, with no reflection at its front, absorbs 0.2 by direct transitions. With only the radiative loss of a perfect absorber with that gap, a film's efficiency would be 0.6%. With so indirect a gap a real film also absorbs with a phonon's help, as silicon does, and could be far more efficient.", "Spin–orbit coupling, which is left out, widens the band gap by 0.07 eV, but hardly changes the least direct one.", "A weaker band lies below the main absorption, and the onset at 1 per μm may be either's.", "The remaining notes are on the crystal's structure and ground state.", "The crystal lies 6 meV per atom above another structure of this formula, one from OQMD in space group Pbam."]}, "run_times": {"this_property": ["HSE06 single point with band energies (7 atoms, 96 k-points, bands at 2 k-points): 14 s on 16 vCPUs (AMD EPYC).", "r²SCAN single point with independent-particle optics, 2 runs (7 atoms, 150 k-points): 6 s (1 k-point for the optics, 26 empty bands) and 45 s (38 empty bands, k·p interpolation between the k-points) on 4 vCPUs (AMD EPYC).", "Together these used 7.1 vCPU-minutes."]}}